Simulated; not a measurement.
{"formula": "Rb2SeCl4", "space_group": "I4/mmm", "property": "refractive index and optical absorption", "method": {"name": "r²SCAN+rVV10 by independent particles, moved to HSE06's gap, without excitons, local fields, phonons or spin–orbit coupling", "program": "dft", "known_error": "In our tests on 54 crystals with direct gaps over 1.2 eV, it missed the refractive index measured below the gap by 3% on average, while Abbe numbers were about a quarter too high, and absorption near the edge was often only half the measured."}, "notes": ["Local fields, which are strong in a molecule or a molecular ion, would lower the index most along its bonds, and can halve the birefringence.", "The onsets share the error of HSE06's gap. In our tests on 150 semiconductors to which it gave 1 to 4 eV, HSE06 missed the measured gap by 0.3 eV on average, and was up to about 1 eV too narrow in ionic ones.", "Coordinates of k are in the reciprocal axes of the conventional cell.", "The remaining notes are on the crystal's structure and ground state.", "The gap of a halide in r²SCAN+rVV10 is typically 25 to 35% too narrow, by our tests."], "structure": {"cell": {"a": 7.21, "c": 8.588}, "sites": [["Rb", "4d", 0, 0.5, 0.25], ["Se", "2a", 0, 0, 0], ["Cl", "8h", 0.2415, 0.2415, 0]], "relaxed_in": "r²SCAN+rVV10", "starting_structure": "a calculated one from the Alexandria database"}, "values": {"refractive_index_at_long_wavelengths": 1.83, "electronic_permittivity": 3.36, "refractive_index_at_589_nm": 1.89, "refractive_index_at_589_nm_by_polarisation": {"across c": 2.03, "along c": 1.59}, "birefringence_at_long_wavelengths": 0.38, "birefringence_at_589_nm": 0.443, "abbe_number": 18, "onset_of_direct_absorption_at_1_per_μm_eV": 4.71, "onset_above_band_gap_eV": 1.34, "onset_of_direct_absorption_at_10_per_μm_eV": 4.75, "direct_absorption_at_589_nm_per_μm": 0, "efficiency_of_an_ideal_solar_cell_0.5_μm_thick_by_direct_absorption_percent": 0.6}, "ground_state": {"method": "r²SCAN+rVV10", "program": "dft", "energy_above_hull_meV_per_atom": 44, "magnetic_order": "none"}, "notes_on_the_results": {"notes": ["Every transition is moved up by 0.91 eV, which makes the least direct gap 3.43 eV, as in HSE06. The band gap in HSE06 is 3.37 eV, and without phonons nothing is absorbed between the two.", "The transition across r²SCAN+rVV10's least direct gap, at a point near k = (0.55, 0, 0), is weak: its Kane energy 2|p|²/m is 0.03 eV, as a mean over polarisations (0.00 across c and 0.08 along c). The first transition at that point whose mean Kane energy is 1 eV or more lies 1.33 eV higher.", "Direct absorption that is under 1 per μm, but can still matter in a thick piece, begins at the least direct gap of 3.43 eV.", "Some polarisation reaches 1 per μm at 3.45 eV, and each has done so by 4.02 eV. But they don't all reach it at once until 5.70 eV. By axis, it is first reached at 4.02 eV across c and 3.45 eV along c.", "Up to 10 eV, the mean ε₂, smoothed by 0.1 eV, has peaks of 7.6 at 5.1 eV, 6.1 at 5.9 eV and 1.1 at 7.9 eV."]}, "run_times": {"this_property": ["HSE06 single point with band energies (7 atoms, 75 k-points, bands at 6 k-points): 14 s on 16 vCPUs (Intel Xeon).", "r²SCAN+rVV10 single point with independent-particle optics (7 atoms, 72 k-points, 36-point k-mesh for the optics, 71 bands, k·p interpolation between the k-points): 34 s on 4 vCPUs (Intel Xeon).", "r²SCAN+rVV10 single point with independent-particle optics (7 atoms, 72 k-points, 1 k-point for the optics, 17 empty bands): 23 s on 4 vCPUs (Intel Xeon).", "Together these used 7.5 vCPU-minutes."]}}